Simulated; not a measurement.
{"film": "amorphous In–Ga–Zn oxide (In:Ga:Zn = 1:1:4)", "defect": "one added O", "method": "Plane-wave PAW DFT in our DFT code, at the one k-point (¼, ¼, ¼) and at the film's own fixed lattice. r²SCAN found the structures, with the middle of a smooth cutoff at 330 eV in the searches and then at 540 eV. HSE06, DD-PBE0 and HISS are single points at those structures, at 510 eV. DD-PBE0 has 1/ε∞ = 0.272 of exact exchange, by the film's calculated ε∞, and HISS is a double range-separated hybrid. An even number of electrons was relaxed without spin, and then tested for a lower magnetic state in r²SCAN, but in the hybrids only at a peroxide's saddles with a narrow gap. \"HSE06, relaxed\" is no single point, but has each structure converged again in HSE06. At each charge DFT relaxed starting structures about the site. Where a first round of those gave a form of the wanted sort, with an even number of electrons, a learned potential proposed more. The lowest form of that sort was taken, which needn't be the lowest in the cell. Where hops were searched, it then settled, step by step, into any lower minimum that it reaches with its charge kept, either over less than 0.2 eV or, if that minimum is no hop away, by a way no higher than its lowest hop. The film wasn't annealed about it. At −2 the added O is an oxide ion like the rest, and is taken to be the one that is left over when all O are matched to the perfect film's sites by the least movement. At 0 two O are bonded, as a peroxide. The first starts lay within about 3.5 Å of the chosen O, and were followed wherever they relaxed to. The charge −1, which has one hole within 4.2 Å of the added O, was searched from their forms. A single hole counts as trapped if two atoms have at least 0.45 of its spin in r²SCAN, by Hirshfeld's moments. r²SCAN tends to spread a hole, and to distort the film too little about it. It may find none where a hybrid would, and the hybrids' single points may bind one too weakly. That, or a missed form, would make the correlation energy U too low. So a hole was also relaxed in HSE06 directly, with the metals pushed back from one O near the defect, and the spin set there. It began from r²SCAN's lowest minimum, or from the form with no hole, and r²SCAN's starts may include its result. In \"HSE06, relaxed\", levels and comparisons between sites take the lower of the two forms, unless that hole went over 4.2 Å away. Where it's over 0.1 eV the lower, those comparisons leave out the other methods' values that involve this charge, as a film's means always do. They leave out those values in every method where HSE06's hole didn't stay at the defect, and r²SCAN's lies over 0.2 eV above one that spread or went elsewhere. A formation energy has the Fermi level at the same method's conduction edge, counts O from ½O₂ at rest, and has Kumagai and Oba's correction for a charge's images. A level (q/q′) is the Fermi level at which those charges' lowest forms tie. Unless they say otherwise, levels are counted from the same method's conduction edge in the perfect cell, with its atoms at rest, so a positive one is in the band. The valence edge is that cell's highest filled level, and a level under it means that the holes would rather be in the band. Two charges' forms may lie at different places, and what is calculated from both then includes the energy of that move. A site that has no such form, as one that traps nothing, has no value. Two sites that lead to one form count once. Each quantity is over the sites that have it in all the methods shown, if there are at least four, and a method that lacks over a fifth of its sites isn't shown. Any groups are by the metals about the defect's anion, or for a level or a filling about the O that was taken out.", "film's_making": "The film is modelled by 6 cubic, periodic and stoichiometric cells of 156 atoms, with no surface and no hydrogen of their own. A learned potential cooled each from a melt, at 10 K/ps from 1,900 to 700 K, at no pressure. 2 more of this film's cells were dropped for beginning to crystallise. r²SCAN relaxed the cells to zero pressure, though a cube keeps a shear stress of about 1 GPa, and aged them: it put a vacancy (neutral, and +2) or a proton at each O, or a hydride beside each metal atom, relaxed, undid that and relaxed again, and kept any form that was over 0.04 eV lower with no O–O or metal–metal bond. A wider search can still find lower ones. A sputtered or ALD film isn't made so, and its structure may differ.", "known_errors": {"levels": "At 30 sites of ten such defects in three compositions, r²SCAN's search was repeated with up to twice the starts and other random shakes. Of their 55 forms, 51 kept their energy within 0.05 eV. The other four differed by 0.3 to 0.5 eV (20 to 35% of r²SCAN's mean gap), two each way, so a search can miss a lower form. In cells four times as large, relaxed again in r²SCAN at the lower cutoff and with no new search, 55 formation energies moved by 0.13 eV, and 39 levels by 0.12 (root mean squares; both about 9% of that gap). Those of charged added O, of two holes and of two trapped electrons moved by up to 0.5. At the same structures, 16 r²SCAN levels differed in VASP by 0.04 eV, and 47 formation energies by 0.08 (root mean squares; 3 and 6% of that gap). From each method's conduction edge, 27 two-electron levels of added O, and of N, F or Cl in an O's place, lay on average 0.60 eV higher in r²SCAN than in the RPA with G₀W₀'s edge, and 0.42 higher in HSE06 (20 and 14% of G₀W₀'s gap). DD-PBE0's and HISS's differed from the RPA's by 2 and 4% of it (root mean squares)."}, "lab_check": {"levels": "No energy or level of this defect in an amorphous film was compared with a measurement, so those and their trends with composition are unchecked. We found no sound measured energy of a peroxide of In, Ga or Zn. In crystals, the enthalpies of making Li₂O₂, SrO₂ and BaO₂ from their metals' oxides and O₂ were compared with measured ones, at 298 K and with r²SCAN's harmonic modes. HSE06's were too high by 0.29 eV for each added O (a root mean square; 49% of their size), which misses our bar of 0.2 eV, DD-PBE0's by 49%, HISS's by 41% and r²SCAN's by 27%. HSE06's changes between metals were off by 17% of the measured changes, within our bar of 50%. HSE06's gap of amorphous InGaZnO₄ is 21% under measured ones, and DD-PBE0's and HISS's are 8 to 9% over."}, "density_g/cm³": 5.7, "sites": "12 in 6 cells, each an O that was chosen at random, apart from its cell's others", "of_which_had_their_hops_searched,_and_so_could_settle_lower": 12, "mean_gap_eV": {"r²SCAN": 1.21, "HSE06": 2.37, "DD-PBE0": 3.28, "HISS": 3.27, "HSE06, relaxed": 2.42}, "sites_with_a_form_from_r²SCAN's_search,_by_charge": {"0": 12, "−1": 11, "−2": 12}, "sites_with_both_even_charges,_by_the_stablest_at_the_conduction_edge": {"r²SCAN": {"−2": 12}, "HSE06": {"−2": 12}, "DD-PBE0": {"−2": 12}, "HISS": {"−2": 12}, "HSE06, relaxed": {"−2": 12}}, "the level (0/−2) from the conduction edge, in eV": {"sites": 12, "mean": {"r²SCAN": -0.86, "HSE06": -1.05, "DD-PBE0": -1.43, "HISS": -1.44, "HSE06, relaxed": -1.07}, "standard_deviation": {"r²SCAN": 0.25, "HSE06": 0.26, "DD-PBE0": 0.26, "HISS": 0.28, "HSE06, relaxed": 0.25}, "least": {"r²SCAN": -1.41, "HSE06": -1.6, "DD-PBE0": -1.99, "HISS": -2.01, "HSE06, relaxed": -1.62}, "most": {"r²SCAN": -0.55, "HSE06": -0.7, "DD-PBE0": -1.08, "HISS": -1.02, "HSE06, relaxed": -0.72}}, "the level (0/−1) from the conduction edge, in eV": {"sites": 12, "mean": {"HSE06, relaxed": -0.73}, "standard_deviation": {"HSE06, relaxed": 0.37}, "least": {"HSE06, relaxed": -1.43}, "most": {"HSE06, relaxed": -0.15}}, "the level (−1/−2) from the conduction edge, in eV": {"sites": 12, "mean": {"HSE06, relaxed": -1.41}, "standard_deviation": {"HSE06, relaxed": 0.27}, "least": {"HSE06, relaxed": -1.8}, "most": {"HSE06, relaxed": -0.9}}, "the level (0/−2) over the valence edge, in eV": {"sites": 12, "mean": {"r²SCAN": 0.35, "HSE06": 1.33, "DD-PBE0": 1.85, "HISS": 1.83, "HSE06, relaxed": 1.35}, "standard_deviation": {"r²SCAN": 0.24, "HSE06": 0.25, "DD-PBE0": 0.25, "HISS": 0.27, "HSE06, relaxed": 0.24}, "least": {"r²SCAN": -0.16, "HSE06": 0.81, "DD-PBE0": 1.33, "HISS": 1.3, "HSE06, relaxed": 0.84}, "most": {"r²SCAN": 0.67, "HSE06": 1.68, "DD-PBE0": 2.21, "HISS": 2.26, "HSE06, relaxed": 1.7}}, "the level (0/−1) over the valence edge, in eV": {"sites": 12, "mean": {"HSE06, relaxed": 1.69}, "standard_deviation": {"HSE06, relaxed": 0.36}, "least": {"HSE06, relaxed": 1.03}, "most": {"HSE06, relaxed": 2.27}}, "the level (−1/−2) over the valence edge, in eV": {"sites": 12, "mean": {"HSE06, relaxed": 1.01}, "standard_deviation": {"HSE06, relaxed": 0.27}, "least": {"HSE06, relaxed": 0.65}, "most": {"HSE06, relaxed": 1.53}}, "the correlation energy U, which is the second electron's level less the first's, in eV": {"sites": 12, "mean": {"HSE06, relaxed": -0.67}, "standard_deviation": {"HSE06, relaxed": 0.41}, "least": {"HSE06, relaxed": -1.33}, "most": {"HSE06, relaxed": -0.19}}, "the formation energy at charge 0, in eV": {"sites": 12, "mean": {"r²SCAN": 0.74, "HSE06": 0.93, "DD-PBE0": 0.91, "HISS": 0.83, "HSE06, relaxed": 0.92}, "standard_deviation": {"r²SCAN": 0.19, "HSE06": 0.22, "DD-PBE0": 0.23, "HISS": 0.3, "HSE06, relaxed": 0.22}, "least": {"r²SCAN": 0.51, "HSE06": 0.66, "DD-PBE0": 0.62, "HISS": 0.37, "HSE06, relaxed": 0.65}, "most": {"r²SCAN": 1.03, "HSE06": 1.27, "DD-PBE0": 1.27, "HISS": 1.29, "HSE06, relaxed": 1.26}}, "the formation energy at charge −1, in eV": {"sites": 11, "mean": {"HSE06, relaxed": 0.17}, "standard_deviation": {"HSE06, relaxed": 0.25}, "least": {"HSE06, relaxed": -0.17}, "most": {"HSE06, relaxed": 0.58}}, "the formation energy at charge −2, in eV": {"sites": 12, "mean": {"r²SCAN": -0.98, "HSE06": -1.16, "DD-PBE0": -1.95, "HISS": -2.05, "HSE06, relaxed": -1.22}, "standard_deviation": {"r²SCAN": 0.39, "HSE06": 0.37, "DD-PBE0": 0.37, "HISS": 0.39, "HSE06, relaxed": 0.36}, "least": {"r²SCAN": -1.78, "HSE06": -1.94, "DD-PBE0": -2.71, "HISS": -2.73, "HSE06, relaxed": -1.97}, "most": {"r²SCAN": -0.54, "HSE06": -0.64, "DD-PBE0": -1.42, "HISS": -1.4, "HSE06, relaxed": -0.69}, "HSE06's_mean_by_the_metals": {"InZn2": "-1.13 at 4 sites", "InZn3": "-1.26 at 3 sites"}}}